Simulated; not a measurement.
{"formula": "LiTiF5", "space_group": "C2/c", "property": "point defect", "of": {"defect": "interstitial H"}, "method": {"name": "HSE06 supercell at one k-point, with the atoms held where r²SCAN left them after a search in PBEsol, and corrected for its size", "program": "VASP 6.6.1, with our DFT code for the band gap and the permittivities, and pydefect 0.10.1 for the correction"}, "notes": ["Charges from +1 to −1 were calculated, in a supercell of 70 atoms whose images lie 10.1 Å apart. There, at one mean-value k-point, away from Γ, VASP relaxed eleven defect structures with PBEsol, and then, with r²SCAN, the best at each charge that the defect held. A relaxation stops, often at its first step in the second functional, once it is predicted to gain under 4 meV more in the first or 8 meV in the second, and that gain is counted. One that runs out of steps may have up to 50 meV left. The size correction (after Kumagai and Oba) uses a static permittivity of 5 to 26 by axis.", "Only its likeliest places were calculated, so a lower one may have been missed.", "The remaining notes are on the crystal's structure and ground state.", "The gap of a halide in r²SCAN is typically 25 to 35% too narrow, by our tests."], "caution": "Some of these results are doubtful; see the notes after them.", "values": {"stable_charges": null, "transition_levels": null}, "structure": {"cell": {"a": 8.129, "b": 6.733, "c": 7.559, "beta": 118.66}, "sites": [["Li", "4e", 0, 0.4414, 0.25], ["Ti", "4a", 0, 0, 0], ["F", "4e", 0, 0.9296, 0.25], ["F", "8f", 0.0299, 0.2632, 0.4564], ["F", "8f", 0.2445, 0.4653, 0.861]], "relaxed_in": "r²SCAN", "starting_structure": "a calculated one from the Alexandria database"}, "ground_state": {"method": "r²SCAN", "program": "our DFT code", "energy_above_hull_meV_per_atom": 12, "magnetic_order": "none"}, "notes_on_the_results": {"notes": ["VASP then ran HSE06 on three of the defect's structures and on the perfect cell, with the atoms held. Those are the states that were stable in r²SCAN or might become so, and the hybrid hasn't tested any other charge. The valence-band top is the perfect cell's highest level, moved by r²SCAN's step from its k-point to the true top, and the gap of 6.4 eV is HSE06's by our DFT code.", "Its levels in HSE06 aren't settled, since not every run finished soundly.", "Counting from the valence-band top, the study from r²SCAN's energies, in the same gap, has (+1/0) at 5.27 eV; (0/−1) at 6.23 eV.", "These further numbers aren't settled. By HSE06's own states, at +1 and −1, (+1/−1) lies 0.47 eV below the conduction-band bottom."], "on_the_method": {"known_error": "This sort of defect wasn't checked systematically, but donors' levels deeper than 0.1 eV were 0.3 eV from measured ones on average, and anion vacancies' 0.5 eV."}}, "run_times": {"this_property": ["Our DFT code, r²SCAN single point (14 atoms, 63 k-points): 12 s on 4 vCPUs (Intel Xeon).", "Our DFT code, HSE06 single point with band energies (14 atoms, 32 k-points, bands at 1 k-point): 27 s on 16 vCPUs (Intel Xeon).", "Our DFT code, r²SCAN single point with band energies (14 atoms, 128 k-points, bands at 4 k-points): 10 s on 4 vCPUs (Intel Xeon).", "Our DFT code, r²SCAN DFPT Γ-point phonons, permittivity and Born charges with their ground state (14 atoms, 63 k-points, further k-points of its own for the field's response): 40 s on 16 vCPUs (Intel Xeon).", "pydefect, finite-size charge corrections, 13 runs: 2 s each on 4 vCPUs (AMD EPYC), summing to 26 s.", "Its runs, timed or not, include those on the perfect crystal, and the semilocal search for the defect's structures."]}}